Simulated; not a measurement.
{"guest": "Si", "face": "W(110)", "about": "Si in place of W, from the face inwards. That bears on whether it gathers at the face of a growing film of W, or is buried in it.", "method": "Plane-wave PAW DFT in VASP 6.6.1, with its usual datasets at 450 eV. rev-vdW-DF2 made the structures, from the proposals of the learned potential PET-MAD. RPBE, BEEF-vdW and r²SCAN+rVV10 are single points on those, with all lengths scaled to each one's own lattice. The face is an ideal one, in a small cell with no other defect, and energies are electronic unless they say otherwise. The slab is W48, 11.1 Å thick with its lowest 16 atoms held, in a cell of 0.57 nm² by 24.7 Å. Its k-mesh is 3×3 for structures and 5×5 for energies, which are extrapolated from a Gaussian smearing of 0.2 eV, and have a dipole correction. The slab's runs have no spin, and each state was tested for a magnet from one start in rev-vdW-DF2. Against rev-vdW-DF2's, lengths are +0.8% in RPBE, +0.5% in BEEF-vdW, -0.1% in r²SCAN+rVV10. The guest is counted from solid Si, and the atom that it replaces from solid W.", "search": "One W atom was replaced in each of 3 of its planes. At each site, PET-MAD relaxed 32 starts up to 1.5 Å off the site, and DFT the lowest one or two that stayed within 2.4 Å of it and left the other atoms on theirs. Any structure in which whole planes of the film had slid was set aside, even if lower, since these values are for the unfaulted film. The guest may be lower between the atoms, on top of the face, or where a neighbour has filled the site, none of which is sought here, and nor is any barrier.", "known_errors": ["Our check against measurements, mostly quoted ones, had only lone atoms in pure metals, with no halogen and only two on a lattice site. It added the interstitials' zero-point energies. For the deepest H's energy against the enthalpy of solution in the bulk, in 14 cases (H), rev-vdW-DF2 was off by a mean 0.11 eV (24% of their mean size), and by 21% in the changes between them, which met our mark. The first figure is 42% in RPBE, 52% in BEEF-vdW and 23% in r²SCAN+rVV10. For the face's state against the deepest, beside the enthalpy of segregation, in 15 cases (C, S, Si and H), rev-vdW-DF2 was off by a mean 0.29 eV (23% of their mean size), and by 56% in the changes between them, which missed our mark. The first figure is 25% in RPBE, 25% in BEEF-vdW and 30% in r²SCAN+rVV10. Those on a lattice site were off by 0.70 eV (50%) and 0.75 eV (79%), against measurements that we had marked beforehand as weak.", "In random samples, the differences between a case's states and tops moved by a mean 0.01 eV (1% of their mean size) and at most 0.10 eV, in 174 cases, with two more k-points each way in rev-vdW-DF2. Lone atoms' formation energies then moved by a mean 0.01 eV (1% of their mean size) and at most 0.14 eV, in 171 cases. The Bader charges' grid wasn't tested.", "Our DFT code, a second code with its own datasets, differed on the energies between states and tops by a mean 0.02 eV (1% of their mean size) and at most 0.14 eV, in 122 cases, and in r²SCAN+rVV10 by a mean 0.02 eV (1% of their mean size) and at most 0.15 eV, in 122 cases. It didn't repeat the formation energies.", "On lattice sites, a larger slab moved those differences in rev-vdW-DF2 by a mean 0.11 eV (13% of their mean size) and at most 0.53 eV, in 18 cases, and the formation energies by a mean 0.09 eV (5% of their mean size) and at most 0.59 eV, in 20 cases.", "Between the atoms, a larger slab moved those differences in rev-vdW-DF2 by a mean 0.08 eV (4% of their mean size) and at most 0.37 eV, in 9 cases, and the formation energies by a mean 0.05 eV (4% of their mean size) and at most 0.20 eV, in 9 cases.", "With three times the starts, on the same potential, 1 of 119 states and 1 of 15 tops were new or over 0.05 eV lower."], "sites": [{"site_under_the_outermost_atoms_Å": 0.0, "the_guest_lies": "in the site", "formation_energy_eV": {"rev-vdW-DF2": -1.15, "RPBE": -1.09, "BEEF-vdW": -1.13, "r²SCAN+rVV10": -1.24, "range": "0.15 eV, 13% of their mean size", "signs": "agree"}, "energy_over_that_at_4.4_Å_eV": {"rev-vdW-DF2": -1.65, "RPBE": -1.6, "BEEF-vdW": -1.66, "r²SCAN+rVV10": -1.78, "range": "0.18 eV, 11% of their mean size", "signs": "agree"}, "in_rev-vdW-DF2": {"move_off_the_site_Å": 0.09, "height_over_the_clean_face's_outermost_atoms_Å": 0.09, "nearest_neighbours_Å": {"W": [2.74, 2.74, 2.74, 2.74, 2.77, 2.77, 3.16, 3.16, 3.16, 3.16]}, "bader_charge_e": -0.4, "largest_move_of_a_film_atom_Å": 0.04, "it_and_its_neighbours_Å": "Si 0.00 0.00 0.09; W 2.57 0.94 -0.02; W 0.03 2.74 -0.02; W -0.03 -2.74 -0.02; W -2.57 -0.94 -0.02; W 1.30 -0.92 -2.18; W -1.30 0.92 -2.18; W 2.58 -1.82 0.01; W -2.58 1.82 0.01; W 1.28 1.81 -2.17; W -1.28 -1.81 -2.17"}}, {"site_under_the_outermost_atoms_Å": 2.2, "the_guest_lies": "in the site", "formation_energy_eV": {"rev-vdW-DF2": 0.63, "RPBE": 0.65, "BEEF-vdW": 0.66, "r²SCAN+rVV10": 0.68, "range": "0.05 eV, 8% of their mean size", "signs": "agree"}, "energy_over_that_at_4.4_Å_eV": {"rev-vdW-DF2": 0.14, "RPBE": 0.14, "BEEF-vdW": 0.13, "r²SCAN+rVV10": 0.15, "range": "0.02 eV, 14% of their mean size", "signs": "agree"}, "in_rev-vdW-DF2": {"move_off_the_site_Å": 0.02, "height_over_the_clean_face's_outermost_atoms_Å": -2.19, "nearest_neighbours_Å": {"W": [2.69, 2.69, 2.74, 2.74, 2.76, 2.76, 2.76, 2.76, 3.08, 3.08, 3.15, 3.15, 3.17, 3.17]}, "bader_charge_e": -0.22, "largest_move_of_a_film_atom_Å": 0.08, "it_and_its_neighbours_Å": "Si 0.00 0.00 -2.19; W 1.32 -0.94 -0.04; W -1.32 0.94 -0.04; W 1.29 -0.92 -4.43; W -1.29 0.92 -4.43; W 2.60 0.93 -2.18; W 0.01 2.76 -2.18; W -0.01 -2.76 -2.18; W -2.60 -0.93 -2.18; W 1.29 1.83 -0.08; W -1.29 -1.83 -0.08; W 1.29 1.82 -4.41; W -1.29 -1.82 -4.41; W 2.59 -1.83 -2.19; W -2.59 1.83 -2.19"}}, {"site_under_the_outermost_atoms_Å": 4.4, "the_guest_lies": "in the site", "formation_energy_eV": {"rev-vdW-DF2": 0.5, "RPBE": 0.51, "BEEF-vdW": 0.53, "r²SCAN+rVV10": 0.53, "range": "0.03 eV, 6% of their mean size", "signs": "agree"}, "in_rev-vdW-DF2": {"move_off_the_site_Å": 0.08, "height_over_the_clean_face's_outermost_atoms_Å": -4.49, "nearest_neighbours_Å": {"W": [2.7, 2.7, 2.75, 2.75, 2.75, 2.75, 2.79, 2.79, 3.1, 3.1, 3.17, 3.17, 3.19, 3.19]}, "bader_charge_e": -0.27, "largest_move_of_a_film_atom_Å": 0.05, "it_and_its_neighbours_Å": "Si 0.00 0.00 -4.49; W 1.30 -0.92 -6.67; W -1.30 0.92 -6.67; W -2.59 -0.92 -4.44; W -0.01 -2.75 -4.44; W 0.01 2.75 -4.44; W 2.59 0.92 -4.44; W -1.30 0.92 -2.20; W 1.30 -0.92 -2.20; W -1.28 -1.82 -6.65; W 1.29 1.82 -6.65; W -2.59 1.83 -4.43; W 2.59 -1.83 -4.43; W -1.29 -1.82 -2.21; W 1.29 1.82 -2.21"}}], "run_times": ["rev-vdW-DF2 single points on a crystal at several volumes in VASP, 2 runs (1 to 2 atoms): 395 to 403 s each on 16 vCPUs (AMD EPYC).", "RPBE single points on a crystal at several volumes in VASP, 2 runs (1 to 2 atoms): 21 to 23 s each on 16 vCPUs (AMD EPYC).", "BEEF-vdW single points on a crystal at several volumes in VASP, 2 runs (1 to 2 atoms): 228 to 395 s each on 16 vCPUs (AMD EPYC, Intel Xeon).", "r²SCAN+rVV10 single points on a crystal at several volumes in VASP, 2 runs (1 to 2 atoms): 94 to 367 s each on 16 vCPUs (AMD EPYC).", "a search with the learned potential PET-MAD, 4 runs (48 atoms): 33 to 45 s each on 16 vCPUs (AMD EPYC).", "rev-vdW-DF2 relaxation of a slab in VASP, with the learned potential PET-MAD choosing the steps, 5 runs (48 atoms): 707 to 895 s each on 16 vCPUs (AMD EPYC, Intel Xeon).", "rev-vdW-DF2 single point on a slab in VASP, with Bader's charges by critic2, 4 runs (48 atoms): 610 to 749 s each on 16 vCPUs (AMD EPYC, Intel Xeon).", "RPBE, BEEF-vdW and r²SCAN+rVV10 single points on a slab in VASP, 4 runs (48 atoms): 2,260 to 3,914 s each on 16 vCPUs (AMD EPYC).", "rev-vdW-DF2 test for spin in VASP, 4 runs (48 atoms): 1,094 to 2,013 s each on 16 vCPUs (AMD EPYC)."]}